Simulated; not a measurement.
{"formula": "ScFePt6", "space_group": "P4/mmm", "property": "magnetic moments under pressure", "method": {"name": "r²SCAN, from cells of slightly less and more volume with the shape and atoms relaxed, at 0 K", "program": "dft", "known_error": "In our tests of r²SCAN on three strongly magnetic metals, the net moment's fall with pressure was within 12% of the measured one in two of them, but three times too small in YFe₂, and in 29 crystals whose d ln m/d ln V was 1 or more, another meta-GGA found no magnetic order in half, and typically differed by a factor of two in the rest."}, "notes": ["The values leave out spin–orbit coupling.", "The remaining notes are on the crystal's structure and ground state.", "r²SCAN puts the magnetic metals Cr, Fe and Co too low in energy beside many of their compounds, so one that has been made can seem unstable, most of all where that element is among its competing phases.", "r²SCAN can give a metal moments that are too large, or that the real one lacks, and can choose the wrong order."], "structure": {"cell": {"a": 3.938, "c": 7.858}, "sites": [["Sc", "1a", 0, 0, 0], ["Fe", "1b", 0, 0, 0.5], ["Pt", "1c", 0.5, 0.5, 0], ["Pt", "1d", 0.5, 0.5, 0.5], ["Pt", "4i", 0, 0.5, 0.2577]], "relaxed_in": "r²SCAN", "starting_structure": "a calculated one from the Alexandria database"}, "values": {"log_moment_slope_with_log_volume": 0.54, "hydrostatic_bulk_modulus_GPa": 232}, "ground_state": {"method": "r²SCAN", "program": "dft", "energy_above_hull_meV_per_atom": 5, "magnetic_order": "ferromagnetic"}, "notes_on_the_results": {"notes": ["With 2% less and more volume (steps of 0.02 in ln V), and the shape and atoms relaxed, in the same magnetic order, the pressure changes by +4.88 and −4.41 GPa, which is a bulk modulus of 232 GPa. Each 1% of volume changes a by 0.34% and c by 0.32%.", "The integral of the spin density's size, which is 0.70 μB per atom, changes by −1.07% when squeezed and by +1.10% when stretched, so d ln m/d ln V is 0.54. The net moment changes by −0.040 and +0.040 μB per formula unit."]}, "run_times": {"this_property": ["r²SCAN relaxation in a fixed cell, 7 runs (8 atoms, 810 k-points, spin-polarised): from 9 s (1 step) to 21 s (3 steps) on 16 vCPUs (AMD EPYC), summing to 1.7 min."]}}